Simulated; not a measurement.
{"material": "amorphous SiO₂/largely crystalline HfO₂ with an oxide layer of 75% Lu and 25% Gd", "family": "dipole layers between amorphous silica and largely crystalline hafnia", "design": {"dopant": "Lu", "codopant": "Gd", "share": 25}, "added_cations_1e14_per_cm2": {"Gd": 1.81, "Lu": 5.44}, "method": "Learned potentials made this structure. NEP89 quenched the two films, and PET-MAD relaxed them, and then, with every mass set to 25 u, melted the middle of the stack at 5000 K, held it at 3200 K for 4.5 ps, cooled it to 1400 K in 9 ps and then to 100 K, and relaxed it. r²SCAN in VASP at 420 eV (PAW, Γ point, dipole correction) then relaxed it for up to 12 steps, towards 0.12 eV/Å. Atoms tagged 0 stayed where the potentials put them, and those tagged 2 moved as one body. A threshold shift is the vacuum step of a blank, which is the same stack with a layer of HfO₂, less this stack's. The learned potential is poor for open 4f shells, so it melted Y in place of Gd, and only the DFT relaxation tells the two apart. There Gd is trivalent, with its 4f electrons held in the core, so their levels are left out of the gap. Our DFT code has no PAW file of Eu, Gd or Yb with 4f in the core, so VASP calculated these cells. The undoped ones are our DFT code's.", "check_against_measurements": "This method missed its check: for six elements, differences between mean shifts were 0.32 V off, where 0.25 was allowed and predicting no change gives 0.44. That supports a large change's direction, and not its size. The other quantities are unchecked. Measured with Gd alone, in other stacks: about −0.35 V from a cap of unknown dose, though +0.11 V without the gate's silicon overlayer (Caraveo-Frescas et al., Applied Physics Letters, 2012). No measured shift was compared for Lu.", "limits": "There is no silicon channel, gate metal or fixed charge, and the layer was put at the interface by hand. The potentials have no explicit long-range electrostatics. PET-MAD's energies favour large dipoles more than r²SCAN's do, so it probably exaggerates differences between layers. The slab's free faces can set its gap. The melt's height is fixed by an assumed volume for each oxide, which the added thickness mostly repeats.", "note": "This is one small glass. Its step scatters from glass to glass by 0.6 to 1.2 V, depending on the layer, so only the mean of many is a prediction. A state's shares are of its weight inside VASP's PAW spheres, and another division would give other shares.", "zero_of_the_shifts": "The blank only adds HfO₂ to HfO₂, which should shift nothing, yet its vacuum step lies 0.26 ± 0.05 V from that of the stack with no layer, for an unknown cause. So the zero of these shifts is unsure by about that much, and those from the blank were mostly more negative than the measured ones.", "threshold_shift_of_all_cells_V": {"mean": -0.373, "standard_error": 0.072, "cells": 128, "mean_from_the_stack_with_no_layer": -0.108}, "r2SCAN": {"vacuum_step_hafnia_less_silica_eV": -0.278, "slab_gap_eV": 3.589, "highest_filled_state_shares": {"Si": 0.0, "O": 0.92, "Hf": 0.08, "Gd": 0.0, "Lu": 0.0}, "lowest_empty_state_shares": {"Si": 0.0, "O": 0.19, "Hf": 0.8, "Gd": 0.0, "Lu": 0.0}, "threshold_shift_V": -0.883, "largest_force_left_eV_per_angstrom": 0.382, "dopants": {"Gd": {"effective_coordination_number": 4.93, "oxygen_bond_angstrom": 2.259, "share_of_its_oxygens_on_Si": 0.5, "share_of_its_oxygens_on_Hf": 0.6}, "Lu": {"effective_coordination_number": 4.94, "oxygen_bond_angstrom": 2.176, "share_of_its_oxygens_on_Si": 0.33, "share_of_its_oxygens_on_Hf": 0.71}}, "Si_O_Si_bridges": 43, "oxygens_on_one_Si": 10, "O_O_bonds": 0}, "structure_from_the_learned_potentials": {"cell_angstrom": [10.5, 10.5, 30.0], "elements": "Si Si O O Si O Si O Si Si O O O O O O Si O O Si O O Si O O O O O Si O O O O Si O O Si Si O O Si O Si Si O O Si Si O O O O O O Si O O O O O O O Si O O Si O Si Si O O Si O O O O O O Hf O Hf O O O Hf O O O O O O O Hf O O Hf O O O Hf O Hf Hf Hf Hf O Hf O Hf Hf O Hf O O O O O Hf O O Hf Hf O O Hf Hf O O O O O O O O O Hf Hf O O O Hf O Hf Hf Gd O Lu O Lu O O Lu O Lu Gd O O O Lu O O O Lu O", "tags": "01010000111000011101111001001111111001100001110001010110001110011110111022211112211121111122122211112122122121122121211221212111121112221121111211111111111111111111", "positions_angstrom": [[4.026, 0.804, 6.464], [9.066, 4.125, 10.984], [7.85, 9.579, 5.618], [6.633, 7.186, 10.362], [6.425, 9.243, 6.376], [7.815, 1.216, 8.832], [9.622, 6.257, 6.293], [5.628, 2.714, 9.111], [6.052, 5.491, 14.371], [2.833, 2.255, 11.275], [0.79, 3.215, 14.612], [0.784, 2.546, 5.773], [5.471, 4.987, 5.824], [0.204, 5.222, 5.593], [9.85, 6.064, 7.912], [4.18, 7.379, 9.21], [7.079, 2.318, 9.734], [2.124, 9.362, 9.226], [6.724, 6.075, 7.885], [5.667, 6.542, 9.221], [10.398, 4.603, 10.141], [3.492, 3.488, 10.475], [2.072, 3.718, 13.764], [9.876, 7.841, 5.946], [8.093, 5.905, 5.784], [7.205, 6.41, 15.051], [2.8, 4.302, 5.712], [1.184, 4.244, 7.786], [7.191, 6.56, 11.76], [6.876, 1.7, 11.219], [1.591, 6.539, 9.227], [2.034, 1.472, 10.088], [6.166, 1.162, 13.738], [4.604, 3.914, 9.402], [5.356, 5.167, 10.031], [3.598, 0.368, 7.997], [8.024, 10.09, 8.741], [2.571, 7.829, 9.654], [6.026, 5.979, 12.775], [4.524, 2.376, 6.308], [1.084, 0.961, 6.076], [5.212, 10.276, 5.992], [9.383, 9.387, 6.188], [8.711, 9.046, 11.653], [9.368, 3.005, 12.07], [3.938, 1.374, 12.039], [1.238, 4.073, 6.174], [2.177, 0.593, 8.786], [4.113, 4.438, 7.965], [3.787, 10.165, 14.156], [6.049, 7.687, 5.977], [4.552, 5.869, 14.915], [2.629, 0.649, 5.596], [8.12, 9.503, 10.227], [6.912, 0.582, 12.346], [6.734, 9.429, 7.978], [9.28, 9.691, 7.793], [1.032, 0.646, 7.664], [8.02, 3.605, 9.835], [1.775, 2.838, 12.345], [2.41, 8.033, 11.355], [10.432, 10.447, 5.495], [4.257, 4.004, 6.408], [8.412, 10.442, 12.575], [8.352, 5.461, 11.604], [1.147, 8.866, 12.201], [10.22, 8.591, 11.436], [0.467, 5.274, 8.806], [4.672, 0.413, 13.112], [7.87, 7.9, 12.428], [1.17, 10.44, 12.481], [6.55, 6.152, 6.291], [5.514, 9.827, 23.693], [7.98, 8.408, 22.351], [2.964, 9.95, 23.806], [1.836, 2.849, 20.085], [9.148, 2.907, 20.41], [0.221, 1.116, 21.802], [9.918, 10.181, 16.725], [10.487, 9.978, 23.85], [9.816, 1.404, 23.497], [5.687, 5.398, 17.338], [0.272, 8.231, 21.789], [1.699, 6.416, 19.92], [9.583, 4.741, 23.364], [7.772, 4.914, 18.861], [9.6, 1.318, 15.351], [6.945, 6.868, 20.374], [4.404, 6.696, 19.181], [0.191, 4.902, 21.664], [3.075, 6.608, 23.734], [8.004, 4.556, 22.18], [1.796, 1.167, 18.735], [0.579, 3.067, 23.643], [8.448, 6.433, 23.824], [6.735, 10.012, 22.124], [6.997, 1.842, 19.0], [3.84, 0.399, 19.098], [5.436, 5.108, 21.619], [5.823, 5.344, 19.49], [5.543, 1.352, 21.888], [7.837, 5.333, 16.771], [4.219, 8.29, 23.245], [1.909, 3.063, 22.118], [5.089, 1.928, 18.775], [2.732, 8.317, 21.831], [1.62, 10.014, 22.2], [4.49, 3.775, 19.332], [4.271, 1.104, 23.497], [8.748, 1.197, 19.58], [9.459, 8.826, 15.308], [9.641, 8.083, 23.402], [0.388, 6.493, 23.706], [5.205, 8.677, 21.461], [2.809, 4.855, 21.89], [9.513, 9.61, 18.764], [5.796, 1.794, 24.505], [9.53, 4.781, 19.887], [7.852, 7.378, 17.447], [8.666, 3.013, 24.206], [6.945, 6.382, 22.307], [4.136, 6.865, 17.008], [8.054, 0.923, 22.776], [1.2, 7.99, 13.554], [4.338, 4.991, 23.399], [4.284, 8.841, 19.585], [5.325, 2.017, 16.822], [9.51, 6.995, 19.69], [3.11, 8.417, 17.998], [3.495, 3.068, 23.568], [1.547, 9.89, 19.981], [2.041, 5.292, 13.487], [2.6, 7.521, 15.58], [5.567, 6.82, 23.681], [2.749, 1.199, 21.976], [1.702, 6.518, 22.136], [2.38, 4.541, 19.006], [2.697, 2.683, 17.702], [6.027, 4.346, 24.185], [2.883, 5.233, 17.186], [0.67, 8.118, 19.246], [10.264, 1.542, 18.195], [7.886, 8.326, 19.233], [6.856, 2.861, 23.266], [10.428, 1.575, 13.295], [8.307, 3.355, 16.75], [7.262, 1.849, 15.807], [5.701, 9.984, 12.164], [3.129, 9.545, 16.093], [7.696, 10.119, 20.35], [1.512, 0.203, 16.918], [3.126, 6.988, 13.587], [3.424, 3.152, 14.38], [4.241, 3.767, 16.154], [7.217, 8.571, 15.777], [0.374, 4.418, 18.486], [7.816, 10.48, 16.722], [6.337, 4.0, 14.932], [10.395, 3.273, 16.567], [0.509, 8.197, 17.306], [9.755, 5.453, 16.116], [5.967, 8.95, 18.74], [0.339, 7.191, 15.48], [5.059, 8.432, 16.067]]}, "structure_after_r2SCAN": {"cell_angstrom": [10.5, 10.5, 30.0], "elements": "Si Si O O Si O Si O Si Si O O O O O O Si O O Si O O Si O O O O O Si O O O O Si O O Si Si O O Si O Si Si O O Si Si O O O O O O Si O O O O O O O Si O O Si O Si Si O O Si O O O O O O Hf O Hf O O O Hf O O O O O O O Hf O O Hf O O O Hf O Hf Hf Hf Hf O Hf O Hf Hf O Hf O O O O O Hf O O Hf Hf O O Hf Hf O O O O O O O O O Hf Hf O O O Hf O Hf Hf Gd O Lu O Lu O O Lu O Lu Gd O O O Lu O O O Lu O", "tags": "01010000111000011101111001001111111001100001110001010110001110011110111022211112211121111122122211112122122121122121211221212111121112221121111211111111111111111111", "positions_angstrom": [[4.026, 0.804, 6.464], [9.077, 4.158, 10.937], [7.85, 9.579, 5.618], [6.663, 7.247, 10.3], [6.425, 9.243, 6.376], [7.815, 1.216, 8.832], [9.622, 6.257, 6.293], [5.628, 2.714, 9.111], [6.173, 5.549, 14.262], [2.892, 2.248, 11.217], [0.96, 3.407, 14.522], [0.784, 2.546, 5.773], [5.471, 4.987, 5.824], [0.204, 5.222, 5.593], [9.85, 6.064, 7.912], [4.199, 7.393, 9.142], [7.102, 2.353, 9.714], [2.122, 9.373, 9.196], [6.724, 6.075, 7.885], [5.681, 6.571, 9.199], [10.438, 4.603, 10.139], [3.511, 3.516, 10.45], [2.271, 3.805, 13.669], [9.876, 7.841, 5.946], [8.093, 5.905, 5.784], [7.346, 6.499, 14.876], [2.8, 4.302, 5.712], [1.184, 4.244, 7.786], [7.248, 6.628, 11.69], [6.963, 1.785, 11.225], [1.603, 6.546, 9.193], [2.03, 1.516, 10.047], [6.178, 1.062, 13.674], [4.63, 3.938, 9.4], [5.375, 5.2, 10.015], [3.598, 0.368, 7.997], [8.024, 10.09, 8.741], [2.593, 7.836, 9.604], [6.077, 6.044, 12.672], [4.524, 2.376, 6.308], [1.084, 0.961, 6.076], [5.212, 10.276, 5.992], [9.383, 9.387, 6.188], [8.811, 9.086, 11.627], [9.381, 3.046, 12.023], [4.031, 1.335, 11.879], [1.238, 4.073, 6.174], [2.177, 0.593, 8.786], [4.113, 4.438, 7.965], [3.802, 9.958, 13.82], [6.049, 7.687, 5.977], [4.685, 5.953, 14.81], [2.629, 0.649, 5.596], [8.179, 9.523, 10.216], [6.999, 0.604, 12.283], [6.734, 9.429, 7.978], [9.28, 9.691, 7.793], [1.032, 0.646, 7.664], [8.051, 3.643, 9.759], [1.897, 2.83, 12.331], [2.498, 8.07, 11.282], [10.432, 10.447, 5.495], [4.257, 4.004, 6.408], [8.501, 10.479, 12.538], [8.39, 5.515, 11.516], [1.238, 8.911, 12.117], [10.302, 8.596, 11.369], [0.467, 5.274, 8.806], [4.743, 0.318, 12.917], [7.948, 7.945, 12.38], [1.224, 10.489, 12.362], [6.55, 6.152, 6.291], [5.76, 10.081, 23.362], [8.225, 8.662, 22.019], [3.21, 10.205, 23.475], [2.097, 3.062, 19.803], [9.488, 3.193, 20.271], [0.36, 1.274, 21.411], [10.097, 10.374, 16.578], [10.733, 10.233, 23.518], [10.061, 1.658, 23.165], [5.908, 5.607, 17.129], [0.522, 8.491, 21.468], [1.901, 6.672, 19.651], [9.828, 4.996, 23.032], [7.985, 5.134, 18.65], [9.754, 1.523, 15.318], [7.133, 7.107, 20.058], [4.578, 6.873, 18.973], [0.465, 5.169, 21.378], [3.321, 6.862, 23.403], [8.249, 4.81, 21.848], [2.08, 1.401, 18.43], [0.825, 3.321, 23.312], [8.694, 6.688, 23.493], [6.981, 10.266, 21.792], [7.46, 2.137, 18.908], [4.127, 0.637, 18.894], [5.698, 5.304, 21.326], [6.022, 5.548, 19.221], [5.789, 1.606, 21.556], [8.066, 5.54, 16.589], [4.464, 8.545, 22.913], [2.154, 3.317, 21.786], [5.54, 2.076, 18.833], [2.977, 8.572, 21.499], [1.866, 10.268, 21.869], [4.753, 3.909, 19.059], [4.516, 1.358, 23.166], [9.178, 1.41, 19.575], [9.677, 9.064, 15.095], [9.886, 8.337, 23.07], [0.634, 6.748, 23.374], [5.457, 8.938, 21.153], [3.055, 5.11, 21.558], [9.772, 9.805, 18.632], [6.042, 2.049, 24.174], [9.721, 5.058, 19.668], [8.108, 7.592, 17.186], [8.912, 3.268, 23.874], [7.19, 6.637, 21.976], [4.346, 7.032, 16.808], [8.3, 1.178, 22.444], [1.327, 8.022, 13.448], [4.584, 5.246, 23.067], [4.492, 9.06, 19.31], [5.592, 2.212, 16.869], [9.702, 7.237, 19.468], [3.314, 8.623, 17.754], [3.74, 3.322, 23.236], [1.807, 10.128, 19.708], [2.351, 5.332, 13.223], [2.74, 7.587, 15.421], [5.813, 7.074, 23.35], [2.994, 1.454, 21.644], [1.948, 6.772, 21.805], [2.55, 4.794, 18.792], [2.667, 2.982, 17.347], [6.272, 4.601, 23.854], [3.125, 5.427, 17.016], [0.862, 8.383, 19.04], [10.519, 1.729, 18.076], [8.079, 8.558, 18.947], [7.102, 3.115, 22.934], [10.519, 1.682, 13.258], [8.524, 3.57, 16.58], [7.454, 2.031, 15.803], [5.834, 9.984, 11.961], [3.21, 9.605, 15.855], [7.814, 10.356, 20.005], [1.725, 0.412, 16.666], [3.3, 7.084, 13.453], [3.604, 3.222, 14.323], [4.397, 3.848, 16.114], [7.373, 8.778, 15.517], [0.575, 4.676, 18.298], [8.013, 10.606, 16.619], [6.462, 4.047, 14.784], [10.618, 3.469, 16.454], [0.72, 8.465, 17.092], [9.967, 5.642, 15.965], [6.143, 9.078, 18.399], [0.486, 7.382, 15.352], [5.183, 8.578, 15.787]]}, "run_times": ["melt and quench of 2 cells with the learned potential PET-MAD, 64 runs (164 atoms): 4,223 to 5,994 s each on 4 vCPUs (AMD EPYC).", "r²SCAN relaxation in VASP, 128 runs (164 atoms): 2,207 to 19,687 s each on 16 vCPUs (AMD EPYC, Intel Xeon).", "HSE06 single point in VASP, 4 runs (164 atoms): 1,446 to 2,193 s each on 16 vCPUs (AMD EPYC)."]}